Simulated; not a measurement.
{"formula": "La2Pd3Si", "space_group": "Fmmm", "property": "orbital make-up of the electronic states", "method": {"name": "r²SCAN, with Löwdin's projections of the states", "program": "our DFT code", "known_error": "In our tests on 61 crystals, our DFT code and VASP agreed within 0.05 eV on a centre and 1 point on a share nine times in ten, but another choice of orbitals often changes a share by 10 to 60% of itself, and typically moves a centre by 0.1 eV, or by 0.3 for an early metal's d and 0.7 for a metal's p."}, "notes": ["Our DFT code projects the states on free atoms' orbitals, made orthogonal by Löwdin's method, and our own script averages over energy, so counts and shares are approximate.", "A shell's centre is the mean energy of the middle 80% of its filled states, over all its element's atoms, and its marks are the means around their 10% and 90% points. Its count includes its share of the bonds, so a formally empty shell has one too.", "Energies are from the Fermi level, and states are counted down to −12 eV, or −17 for La 5d and Si 3p. A shell may have gaps between its marks, so its centre is a mean and needn't be a level. Weight in a distant band can pull a mark far out, and the centre too.", "Densities of states are of both spins, and are converged to about 5%, except beside narrow peaks and in dips. Those at the Fermi level are averaged over about 0.1 eV, so beside a steep edge they take in its tail.", "The rest of the states lies in shells that aren't named, such as most elements' outer s, or in no orbital, as between the atoms. Most metals' empty p shells aren't projected on, so their neighbours' counts and shares take in part of that weight.", "The d shell of La is wide enough to take in part of the neighbours' states, so its weight in the filled states and at the Fermi level can be too high.", "The f shell of La is empty in the free atom, so its count is mixed in from other states, and its weight in the filled states and at the Fermi level depends much on the projection."], "values": {"filled_shells": {"La 5d": {"electrons_per_atom": 1.9, "centre_eV": -2.36, "lower_mark_eV": -5.2, "upper_mark_eV": -0.3}, "La 4f": {"electrons_per_atom": 0.2, "centre_eV": -1.95, "lower_mark_eV": -4.1, "upper_mark_eV": -0.2}, "Pd 4d": {"electrons_per_atom": 9.3, "centre_eV": -3.19, "lower_mark_eV": -4.3, "upper_mark_eV": -1.9}, "Si 3p": {"electrons_per_atom": 2.8, "centre_eV": -2.63, "lower_mark_eV": -4.7, "upper_mark_eV": -0.2}}, "states_at_the_fermi_level_per_eV_per_atom": 0.66, "mean_states_per_eV_per_atom_in_ranges_from_the_fermi_level": {"−1.5 to 0 eV": 0.56, "−0.3 to 0 eV": 0.77, "0 to 0.3 eV": 0.58, "0 to 1.5 eV": 0.73}, "shares_at_the_fermi_level_percent": {"La 5d": 30, "Si 3p": 29, "Pd 4d": 22, "La 4f": 5, "the rest": 14}, "states_at_the_fermi_level_per_eV_per_atom_of_its_element": {"La 5d": 0.6, "La 4f": 0.091, "Pd 4d": 0.29, "Si 3p": 1.15}}, "structure": {"cell": {"a": 8.093, "b": 8.736, "c": 15.317}, "sites": [["La", "8f", 0.25, 0.25, 0.25], ["La", "8g", 0.2491, 0, 0], ["Pd", "8i", 0, 0, 0.1774], ["Pd", "16m", 0, 0.2347, 0.4125], ["Si", "8i", 0, 0, 0.3336]], "relaxed_in": "r²SCAN", "starting_structure": "a calculated one from the Alexandria database"}, "ground_state": {"method": "r²SCAN", "program": "our DFT code", "energy_above_hull_meV_per_atom": 58, "magnetic_order": "none"}, "notes_on_the_results": {"notes": ["Within 1.5 eV of the Fermi level the density of states, per eV and atom and averaged over about 0.1 eV, is highest (1.08) at +1.20 eV. Within 1.5 eV of the Fermi level it is lowest (0.32) at −1.30 eV.", "The remaining notes are on the crystal's structure and ground state.", "Another structure of this formula, one from Alexandria in space group Pmm2, lies 16 meV per atom below the crystal."]}, "run_times": {"this_property": ["Our DFT code, r²SCAN single point with density of states (12 atoms, 7×7×7 k-mesh, 12×12×12 k-mesh for the density of states): 57 s on 16 vCPUs (Intel Xeon)."]}}